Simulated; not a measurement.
{"formula": "Ca3FeN3", "space_group": "P6_3/m", "property": "lattice thermal conductivity", "of": {"temperature_K": 300}, "method": {"name": "the phonons' Boltzmann equation with three-phonon, four-phonon and isotope scattering but none by electrons or spins, and wave-like tunnelling between branches, on forces from r²SCAN", "program": "The DFT code, phono3py 4.13 and FourPhonon 1.3, with our own scripts for the force constants", "known_error": "In our test on six metals, against the lattice's part in published calculations that have the electrons' scattering, three came within 15% and three were about 2 to 4 times too high, and four carbides and nitrides that we checked for their high values were 4 to 9 times too high."}, "notes": ["The crystal is taken as perfectly ordered, and any mixing of its elements on one kind of site, as in a solid solution, would usually lower the conductivity, and greatly if their masses differ widely.", "The conductivity is a mean over directions, for the perfect lattice as it is at 0 K, whether or not that survives to this temperature.", "The force constants were fitted to the forces in 84 randomly displaced supercells, without the long-range forces of Born charges, which need a gap.", "The forces are those of the antiferromagnetic state that was calculated, at 0 K. Heat that the spins carry is left out, and so is their scattering of phonons. That scattering would lower the lattice's part, above all where the spins are disordered.", "In r²SCAN the crystal has no gap, or one of under 0.1 eV. Heat that electrons carry, which is most of a good metal's, is left out, and so is their scattering of phonons. In our test, InAs, InSb and black phosphorus, whose calculated gaps are under 0.1 eV, came within 13% of their measured conductivities. Cu, TiC and θ-TaN came within 15% of the lattice's part in published calculations that have that scattering, but W was 4 times as high. Al was about 2 to 3.5 times as high as published even without it. TiN, HfN, TaC and NbC, which were checked for their high values, were 4 to 9 times as high as published lattice parts.", "The strongest bonds set the cubic forces' share, which says little of a loosely held atom.", "The carriers' medians are weighted by the heat that each mode carries, and that of the free path needn't be the product of the other two. These medians follow whichever modes still carry the heat, so more scattering can raise them.", "Branches are counted from the lowest at each wavevector.", "The phonons' mesh has 539 wavevectors, and a listed mode's share of the heat is that of all its equivalent wavevectors together. The modes nearest Γ also stand for the longer waves that the mesh misses, so their shares, and those of the lowest frequencies, depend on the mesh.", "Tunnelling between branches is in the conductivity, and is left out of the shares of the heat and of the medians.", "The heat capacity and the diffusivity too are the vibrations' alone.", "The supercells' electrons are smeared by 0.2 eV, which weakens any anomaly that comes from the Fermi surface.", "Wavevectors q are in the reciprocal axes of the conventional cell.", "The remaining notes are on the crystal's structure and ground state.", "r²SCAN can give a metal moments that are too large, or that the real one lacks, and can choose the wrong order."], "caution": "The crystal's structure or ground state is in some doubt; see the notes after the results.", "values": {"conductivity_W_per_m_K": 6.3, "conductivity_by_axis_W_per_m_K": {"a": 5.3, "b": 5.3, "c": 8.2}, "isotopically_pure_conductivity_W_per_m_K": 6.4, "conductivity_in_100_nm_grains_W_per_m_K": 4.0, "conductivity_by_axis_within_one_100_nm_grain_W_per_m_K": {"a": 3.4, "b": 3.4, "c": 5.3}, "frequency_below_which_heat_is_carried_in_100_nm_grains_cm-1": {"50%": 99, "90%": 211}, "percent_of_heat_by_the_lowest_three_branches_in_100_nm_grains": 70, "lattice_thermal_diffusivity_mm2_per_s": 2.9, "isochoric_heat_capacity_MJ_per_m3_K": 2.17, "heat_carriers": {"median_free_path_nm": 37, "median_speed_km_per_s": 3.7, "median_lifetime_ps": 8.3, "percent_of_heat_capacity_that_carries_half_the_heat": 0.79}, "frequency_below_which_heat_is_carried_cm-1": {"50%": 75, "90%": 175}, "percent_of_heat_by_frequency_cm-1": {"0 to 25": 9, "25 to 50": 20, "50 to 75": 21, "75 to 100": 19, "100 to 125": 12, "125 to 150": 7, "150 to 175": 3, "175 to 200": 3, "200 to 225": 2, "225 to 250": 2, "over 250": 4}, "percent_of_heat_by_branch": {"1": 24, "2": 38, "3": 18, "4": 2, "5": 2, "6": 2, "7 to 42": 13}, "modes_that_carry_the_most_heat": [{"branch": 2, "at": "q = (1/7, 0, 0)", "equivalent_wavevectors": 6, "frequency_cm-1": 30, "speed_km_per_s": 3.9, "lifetime_ps": 110, "percent_of_heat": 11.4}, {"branch": 3, "at": "q = (1/7, 0, 1/11)", "equivalent_wavevectors": 12, "frequency_cm-1": 66, "speed_km_per_s": 6.5, "lifetime_ps": 12, "percent_of_heat": 5.4}, {"branch": 1, "at": "q = (0, 0, 1/11)", "equivalent_wavevectors": 2, "frequency_cm-1": 24, "speed_km_per_s": 3.8, "lifetime_ps": 170, "percent_of_heat": 4.5}, {"branch": 2, "at": "q = (0, 0, 1/11)", "equivalent_wavevectors": 2, "frequency_cm-1": 24, "speed_km_per_s": 3.8, "lifetime_ps": 170, "percent_of_heat": 4.5}, {"branch": 2, "at": "q = (1/7, 1/7, 0)", "equivalent_wavevectors": 6, "frequency_cm-1": 52, "speed_km_per_s": 3.8, "lifetime_ps": 40, "percent_of_heat": 2.8}, {"branch": 3, "at": "q = (1/7, 0, 2/11)", "equivalent_wavevectors": 12, "frequency_cm-1": 99, "speed_km_per_s": 6.4, "lifetime_ps": 7.6, "percent_of_heat": 2.6}, {"branch": 3, "at": "q = (1/7, 0, 0)", "equivalent_wavevectors": 6, "frequency_cm-1": 50, "speed_km_per_s": 6.3, "lifetime_ps": 8.3, "percent_of_heat": 2.2}, {"branch": 1, "at": "q = (1/7, 0, 1/11)", "equivalent_wavevectors": 12, "frequency_cm-1": 37, "speed_km_per_s": 3.7, "lifetime_ps": 15, "percent_of_heat": 2.2}], "heat_capacity_weighted_anharmonic_linewidth_percent_of_frequency": 2.0, "cubic_forces_at_classical_thermal_displacements_percent_of_harmonic": 18, "four_phonon_percent_of_heat_carrying_phonons_scattering": 5, "tunnelling_percent_of_conductivity": 5}, "structure": {"cell": {"a": 7.166, "c": 4.963}, "sites": [["Ca", "6h", 0.3597, 0.0844, 0.25], ["Fe", "2c", "1/3", "2/3", 0.25], ["N", "6h", 0.1045, 0.6969, 0.25]], "relaxed_in": "r²SCAN", "starting_structure": "a calculated one from the Materials Project"}, "ground_state": {"method": "r²SCAN", "program": "dft", "energy_above_hull_meV_per_atom": 0, "magnetic_order": "antiferromagnetic"}, "notes_on_the_results": {"notes": ["The conductivity would be 5% higher without four-phonon scattering, and 1% lower in the relaxation-time approximation.", "Our own correction for the longest sound waves, which phono3py's mesh samples poorly, gives 14% of the conductivity.", "The grains' walls are taken to scatter every phonon. The conductivity in grains includes 0.30 W/(m K) of tunnelling, which was calculated again with the walls' scattering added to the modes' widths. The values by axis within one grain include tunnelling.", "Tunnelling isn't calculated again for the mean values without four-phonon scattering and with one isotope of each element, but is held at 0.30 W/(m K).", "By the fitted force constants, the lowest optical mode at Γ is 133 cm⁻¹, moving the atoms mostly perpendicular to c, with 83% of its kinetic energy on Ca and 11% on Fe; and the lowest mode of the waves that double the cell, at M, is 78 cm⁻¹, moving the atoms mostly perpendicular to c, with 60% of its kinetic energy on Ca, 23% on Fe and 17% on N. A mode can be low because its atoms are heavy, so these shares needn't show which atom is held most loosely.", "A separate calculation of its harmonic spectrum, by frozen waves, found no imaginary mode at its own wavevectors.", "The remaining notes are on the crystal's structure and ground state.", "The Fe ions lie on a symmetry axis and, by a rough count from the net moment, may have their d level partly filled. Uniform strains that split it led to no clearly lower state, but no run started from a Jahn–Teller distortion that alternates from ion to ion. So r²SCAN could have missed a gap that needs such a distortion, or an order of the orbitals or charges.", "The ground state's bands, in r²SCAN, touch or overlap only slightly, and that functional can close a real gap."]}, "run_times": {"this_property": ["Drawing of randomly displaced supercells: 2 s on 4 vCPUs (AMD EPYC).", "r²SCAN single point, 90 runs (spin-polarised): from 39 s (56 atoms, 18 k-points) to 3.3 min (70 atoms, 50 k-points) on 16 vCPUs (AMD EPYC), summing to 1.7 h.", "phono3py and FourPhonon, phonon Boltzmann transport with three-phonon scattering and randomly sampled four-phonon processes, after a fit of force constants to given forces (14 atoms, 539 three-phonon q-points): 2.3 min on 16 vCPUs (AMD EPYC).", "Together these used 27 vCPU-hours."]}}